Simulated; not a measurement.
{"formula": "Sc2CrFeSi2C", "space_group": "Cm", "property": "Bader charges", "method": {"name": "r²SCAN, with Bader's analysis of the density", "program": "our DFT code", "known_error": "In our tests on over 100 crystals, our DFT code's and VASP's mean charges of an element differed by 0.01 e in the median, and by about 0.3 e at most, in perchlorates, where our DFT code's match a calculation with all the electrons."}, "notes": ["Sites are numbered by element in the order of the structure's list, and are given only where an element's atoms differ by 0.05 e or more.", "A Bader charge is not an oxidation state: in a salt it's usually smaller, and in an alloy it also counts how the atoms share the space.", "Our own script averages the atoms' charges, and gives any maximum of the density on a bond between two like atoms of a non-metal or metalloid to those atoms.", "Electrons between the atoms, as in an electride, count as an atom's unless the density has a maximum there.", "The remaining notes are on the crystal's structure and ground state.", "r²SCAN puts the magnetic metals Cr, Fe and Co too low in energy beside many of their compounds, so one that has been made can seem unstable, most of all where that element is among its competing phases.", "r²SCAN can give a metal moments that are too large, or that the real one lacks, and can choose the wrong order."], "values": {"mean_charges_e": {"Sc": 1.63, "Cr": 0.55, "Fe": -0.13, "Si": -1.0, "C": -1.67}, "charges_of_unlike_sites_e": {"Si1": -0.9, "Si2": -1.1}, "mean_basin_volumes_Å3": {"Sc": 10.7, "Cr": 11.4, "Fe": 13.1, "Si": 19.9, "C": 13.5}}, "structure": {"cell": {"a": 10.272, "b": 3.617, "c": 6.591, "beta": 125.91}, "sites": [["Sc", "2a", 0, 0, 0], ["Sc", "2a", 0.1317, 0, 0.5715], ["Cr", "2a", 0.3628, 0, 0.2025], ["Fe", "2a", 0.7715, 0, 0.375], ["Si", "2a", 0.4211, 0, 0.6128], ["Si", "2a", 0.7037, 0, 0.9571], ["C", "2a", 0.5657, 0, 0.2867]], "relaxed_in": "r²SCAN", "starting_structure": "a calculated one from the Open Quantum Materials Database"}, "ground_state": {"method": "r²SCAN", "program": "our DFT code", "energy_above_hull_meV_per_atom": 17, "magnetic_order": "antiferromagnetic"}, "run_times": {"this_property": ["Our DFT code, r²SCAN single point with Bader charges (14 atoms, 480 k-points, spin-polarised): 2.3 min on 16 vCPUs (AMD EPYC)."]}}